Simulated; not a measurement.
{"material": "amorphous SiO₂/largely crystalline HfO₂ with an oxide layer of Nd", "family": "dipole layers between amorphous silica and largely crystalline hafnia", "design": {"dopant": "Nd", "codopant": null, "share": 50}, "added_cations_1e14_per_cm2": {"Nd": 7.26}, "method": "Learned potentials made this structure. NEP89 quenched the two films, and PET-MAD relaxed them, and then, with every mass set to 25 u, melted the middle of the stack at 5000 K, held it at 3200 K for 4.5 ps, cooled it to 1400 K in 9 ps and then to 100 K, and relaxed it. r²SCAN in our DFT code at 500 eV (PAW, Γ point, dipole correction) then relaxed it for up to 12 steps, towards 0.12 eV/Å. Atoms tagged 0 stayed where the potentials put them, and those tagged 2 moved as one body. The undoped stacks' and crystalline oxides' values were calculated beforehand in our DFT code, with the same PAW files. A threshold shift is the vacuum step of a blank, which is the same stack with a layer of HfO₂, less this stack's. The learned potential is poor for open 4f shells, so it melted La in place of Nd, and only the DFT relaxation tells the two apart. There Nd is trivalent, with its 4f electrons held in the core, so their levels are left out of the gap.", "check_against_measurements": "This method missed its check: for six elements, differences between mean shifts were 0.32 V off, where 0.25 was allowed and predicting no change gives 0.44. That supports a large change's direction, and not its size. The other quantities are unchecked. No measured shift was compared for Nd.", "limits": "There is no silicon channel, gate metal or fixed charge, and the layer was put at the interface by hand. The potentials have no explicit long-range electrostatics. PET-MAD's energies favour large dipoles more than r²SCAN's do, so it probably exaggerates differences between layers. The slab's free faces can set its gap. The melt's height is fixed by an assumed volume for each oxide, which the added thickness mostly repeats.", "note": "This is one small glass. Its step scatters from glass to glass by 0.6 to 1.2 V, depending on the layer, so only the mean of many is a prediction. A state's shares are as our DFT code divides it among the atoms, and another division would give other shares.", "caution": "Some of these results are doubtful; see the notes after them.", "zero_of_the_shifts": "The blank only adds HfO₂ to HfO₂, which should shift nothing, yet its vacuum step lies 0.26 ± 0.05 V from that of the stack with no layer, for an unknown cause. So the zero of these shifts is unsure by about that much, and those from the blank were mostly more negative than the measured ones.", "threshold_shift_of_all_cells_V": {"mean": -0.508, "standard_error": 0.069, "cells": 127, "mean_from_the_stack_with_no_layer": -0.242}, "r2SCAN": {"vacuum_step_hafnia_less_silica_eV": -1.899, "slab_gap_eV": 3.679, "highest_filled_state_shares": {"O": 0.95, "Si": 0.01, "Hf": 0.0, "Nd": 0.04}, "lowest_empty_state_shares": {"O": 0.39, "Si": 0.0, "Hf": 0.61, "Nd": 0.0}, "threshold_shift_V": 0.883, "largest_force_left_eV_per_angstrom": 0.355, "dopants": {"Nd": {"effective_coordination_number": 5.17, "oxygen_bond_angstrom": 2.384, "share_of_its_oxygens_on_Si": 0.5, "share_of_its_oxygens_on_Hf": 0.62}}, "Si_O_Si_bridges": 41, "oxygens_on_one_Si": 15, "O_O_bonds": 0}, "structure_from_the_learned_potentials": {"cell_angstrom": [10.5, 10.5, 30.0], "elements": "O Si O O O Si Si Si Si O O Si O O O O Si O O O O O O Si O Si O O O O O Si O O O O Si O O Si O O Si O Si Si O O O Si Si Si Si O Si Si O Si O O O Si Si O O O O O O O O O O Hf O O O Hf Hf Hf O O O Hf O O O O Hf Hf Hf Hf O Hf Hf O O O O O Hf Hf O O O Hf Hf Hf O O O O O O O Hf O O O O O O O Hf O O Hf Hf Hf O O Hf O O O O Hf O O O O O O Hf O O Nd Nd O Nd O O Nd Nd O O O O Nd Nd O O Nd O", "tags": "10011101111111000001100011010111011110101011100001010001110100000111000122221112212121111111212211222121222122221112111221121212211122112211221211111111111111111111", "positions_angstrom": [[8.245, 8.622, 12.143], [4.524, 10.298, 6.158], [1.972, 4.996, 6.704], [3.415, 10.392, 10.293], [6.916, 4.61, 18.344], [4.714, 1.253, 13.519], [3.104, 3.962, 7.274], [8.085, 6.855, 11.858], [7.25, 2.21, 12.383], [0.886, 8.537, 10.627], [7.746, 5.286, 11.338], [3.565, 9.648, 11.747], [4.7, 10.368, 12.628], [0.769, 3.555, 14.286], [4.598, 0.019, 7.796], [3.506, 0.895, 5.494], [0.924, 6.164, 7.169], [7.426, 4.479, 6.551], [9.435, 8.549, 8.868], [7.586, 0.577, 12.437], [10.157, 10.32, 12.31], [1.912, 10.171, 7.099], [0.801, 6.593, 8.738], [9.848, 1.529, 6.502], [3.95, 8.066, 11.554], [9.118, 6.508, 15.006], [3.828, 8.836, 5.934], [7.874, 2.779, 13.746], [4.62, 3.964, 6.607], [7.767, 2.805, 10.981], [4.559, 4.539, 11.147], [10.408, 7.576, 9.723], [3.237, 8.404, 8.452], [5.603, 2.343, 12.648], [8.353, 6.47, 13.525], [6.221, 4.38, 15.717], [4.248, 7.646, 15.754], [7.57, 10.186, 7.751], [4.998, 6.476, 9.533], [2.565, 8.672, 6.978], [0.99, 10.251, 15.603], [9.697, 3.078, 6.908], [8.649, 10.115, 11.681], [6.39, 7.212, 11.715], [5.258, 7.615, 10.623], [2.15, 1.126, 6.377], [9.974, 0.565, 7.815], [9.91, 5.659, 6.785], [6.497, 2.114, 7.138], [4.743, 4.855, 9.592], [7.138, 0.727, 6.567], [0.795, 9.125, 12.149], [8.919, 4.444, 7.256], [8.658, 4.427, 8.875], [4.135, 9.626, 9.08], [8.647, 4.169, 10.528], [5.498, 8.979, 9.756], [6.863, 5.373, 16.816], [6.092, 4.233, 8.753], [5.642, 0.763, 14.774], [2.488, 2.455, 7.273], [8.942, 10.105, 8.633], [6.124, 3.7, 7.21], [1.508, 7.546, 6.495], [8.492, 1.073, 5.722], [2.17, 9.9, 12.483], [8.672, 0.082, 10.148], [9.488, 6.864, 10.865], [3.309, 4.565, 8.739], [6.03, 0.002, 5.622], [0.724, 1.404, 5.645], [3.362, 1.712, 14.198], [3.633, 2.725, 22.688], [5.383, 3.841, 22.969], [0.137, 5.251, 22.487], [5.377, 5.212, 24.438], [10.304, 7.096, 19.545], [6.997, 0.097, 20.36], [6.991, 5.515, 20.292], [7.136, 1.258, 24.078], [7.134, 0.002, 22.497], [7.458, 7.255, 19.631], [1.882, 10.462, 24.45], [5.352, 2.536, 19.036], [7.131, 7.975, 22.679], [5.396, 9.212, 20.767], [1.834, 9.217, 20.839], [10.49, 1.786, 19.344], [1.656, 8.047, 18.957], [3.627, 10.448, 20.312], [0.339, 5.374, 20.317], [1.913, 2.608, 18.992], [3.622, 5.252, 22.487], [7.082, 2.137, 15.624], [8.887, 3.84, 22.972], [8.88, 5.215, 24.439], [2.055, 1.233, 20.557], [5.475, 4.044, 20.784], [8.889, 10.462, 24.449], [5.384, 10.463, 24.452], [5.381, 9.093, 22.979], [3.675, 5.142, 20.369], [3.63, 0.001, 22.495], [1.83, 2.385, 16.968], [0.136, 2.725, 22.69], [3.627, 6.503, 24.073], [1.884, 3.842, 22.975], [0.272, 0.131, 20.392], [0.135, 0.003, 22.491], [0.13, 7.977, 22.682], [5.387, 2.405, 24.498], [1.876, 7.656, 24.502], [6.444, 6.889, 17.207], [5.068, 6.458, 19.822], [5.206, 1.227, 20.571], [3.635, 1.256, 24.078], [7.352, 1.898, 19.554], [6.896, 9.608, 18.591], [9.108, 8.082, 15.507], [1.886, 2.405, 24.506], [5.382, 7.653, 24.5], [1.074, 7.519, 17.119], [8.875, 4.592, 20.597], [7.129, 6.506, 24.068], [8.877, 9.795, 20.742], [7.126, 5.251, 22.483], [5.526, 8.114, 18.631], [8.882, 9.093, 22.975], [0.136, 1.254, 24.079], [5.872, 2.02, 17.215], [3.545, 8.921, 18.846], [0.971, 8.322, 15.282], [7.138, 2.726, 22.685], [8.877, 7.655, 24.499], [0.188, 6.113, 14.925], [1.898, 3.984, 20.862], [1.88, 9.093, 22.976], [3.629, 7.976, 22.688], [8.108, 0.374, 15.458], [2.188, 6.441, 20.072], [1.88, 5.213, 24.449], [8.885, 2.406, 24.505], [4.979, 8.875, 16.635], [0.13, 6.507, 24.072], [0.635, 4.334, 18.624], [8.424, 5.658, 16.238], [8.904, 8.296, 18.119], [5.132, 5.158, 13.332], [3.668, 3.841, 18.832], [6.936, 9.201, 14.55], [3.013, 5.169, 13.936], [3.65, 1.23, 18.604], [0.96, 5.079, 12.704], [3.324, 0.481, 16.291], [0.352, 9.594, 18.694], [10.122, 4.054, 11.153], [8.862, 2.72, 16.286], [0.638, 7.962, 13.232], [8.979, 3.18, 18.437], [10.318, 1.638, 14.812], [5.295, 7.317, 14.534], [3.702, 6.39, 16.602], [2.051, 4.719, 16.042], [2.959, 8.495, 15.147]]}, "structure_after_r2SCAN": {"cell_angstrom": [10.5, 10.5, 30.0], "elements": "O Si O O O Si Si Si Si O O Si O O O O Si O O O O O O Si O Si O O O O O Si O O O O Si O O Si O O Si O Si Si O O O Si Si Si Si O Si Si O Si O O O Si Si O O O O O O O O O O Hf O O O Hf Hf Hf O O O Hf O O O O Hf Hf Hf Hf O Hf Hf O O O O O Hf Hf O O O Hf Hf Hf O O O O O O O Hf O O O O O O O Hf O O Hf Hf Hf O O Hf O O O O Hf O O O O O O Hf O O Nd Nd O Nd O O Nd Nd O O O O Nd Nd O O Nd O", "tags": "10011101111111000001100011010111011110101011100001010001110100000111000122221112212121111111212211222121222122221112111221121212211122112211221211111111111111111111", "positions_angstrom": [[8.268, 8.591, 12.099], [4.524, 10.298, 6.158], [1.972, 4.996, 6.704], [3.397, 10.434, 10.239], [7.385, 4.411, 17.985], [4.997, 1.249, 13.454], [3.104, 3.962, 7.274], [8.135, 6.835, 11.801], [7.492, 2.191, 12.234], [0.933, 8.624, 10.492], [7.828, 5.244, 11.347], [3.622, 9.738, 11.699], [4.816, 10.497, 12.433], [1.093, 3.449, 14.033], [4.598, 0.019, 7.796], [3.506, 0.895, 5.494], [0.924, 6.164, 7.169], [7.426, 4.479, 6.551], [9.435, 8.549, 8.868], [7.571, 0.554, 12.284], [10.192, 10.304, 12.257], [1.912, 10.171, 7.099], [0.801, 6.593, 8.738], [9.848, 1.529, 6.502], [3.972, 8.137, 11.56], [9.379, 6.39, 14.802], [3.828, 8.836, 5.934], [8.386, 2.674, 13.465], [4.62, 3.964, 6.607], [7.897, 2.781, 10.811], [4.563, 4.441, 11.126], [10.43, 7.597, 9.692], [3.237, 8.404, 8.452], [5.918, 2.436, 12.742], [8.392, 6.502, 13.471], [6.485, 4.296, 15.371], [4.473, 7.64, 15.639], [7.57, 10.186, 7.751], [4.948, 6.461, 9.579], [2.565, 8.672, 6.978], [1.18, 10.192, 15.291], [9.697, 3.078, 6.908], [8.664, 10.075, 11.647], [6.427, 7.162, 11.665], [5.26, 7.622, 10.63], [2.15, 1.126, 6.377], [9.974, 0.565, 7.815], [9.91, 5.659, 6.785], [6.497, 2.114, 7.138], [4.744, 4.831, 9.594], [7.138, 0.727, 6.567], [0.882, 9.17, 12.012], [8.919, 4.444, 7.256], [8.658, 4.427, 8.875], [4.135, 9.626, 9.08], [8.759, 4.176, 10.496], [5.5, 8.972, 9.741], [7.24, 5.182, 16.481], [6.092, 4.233, 8.753], [5.89, 0.595, 14.65], [2.488, 2.455, 7.273], [8.942, 10.105, 8.633], [6.124, 3.7, 7.21], [1.508, 7.546, 6.495], [8.492, 1.073, 5.722], [2.212, 9.996, 12.432], [8.726, 0.084, 10.135], [9.541, 6.87, 10.834], [3.309, 4.565, 8.739], [6.03, 0.002, 5.622], [0.724, 1.404, 5.645], [3.652, 1.741, 14.126], [4.277, 2.575, 22.209], [6.027, 3.692, 22.49], [0.78, 5.102, 22.008], [6.021, 5.063, 23.959], [11.002, 7.089, 19.251], [7.64, -0.01, 19.883], [7.61, 5.394, 19.858], [7.78, 1.109, 23.6], [7.778, -0.148, 22.018], [8.099, 7.091, 19.123], [2.526, 10.313, 23.972], [5.948, 2.459, 18.664], [7.775, 7.826, 22.201], [6.049, 9.08, 20.304], [2.498, 9.044, 20.371], [11.076, 1.676, 18.953], [2.402, 7.817, 18.342], [4.228, 10.336, 19.865], [0.938, 5.302, 19.863], [2.493, 2.515, 18.651], [4.266, 5.103, 22.008], [7.558, 1.878, 15.272], [9.531, 3.691, 22.493], [9.524, 5.066, 23.96], [2.662, 1.119, 20.179], [6.088, 3.912, 20.352], [9.533, 10.313, 23.97], [6.028, 10.314, 23.973], [6.025, 8.944, 22.5], [4.302, 5.046, 19.908], [4.274, -0.149, 22.016], [2.3, 2.326, 16.636], [0.78, 2.576, 22.211], [4.271, 6.354, 23.594], [2.528, 3.693, 22.497], [0.949, -0.03, 19.901], [0.779, -0.146, 22.012], [0.774, 7.828, 22.204], [6.031, 2.256, 24.02], [2.52, 7.506, 24.023], [6.771, 6.696, 16.794], [5.718, 6.367, 19.489], [5.838, 1.082, 20.125], [4.279, 1.106, 23.6], [8.016, 1.813, 19.229], [7.529, 9.494, 18.109], [9.38, 7.93, 15.406], [2.53, 2.256, 24.027], [6.025, 7.504, 24.022], [1.228, 7.308, 16.746], [9.494, 4.481, 20.112], [7.772, 6.356, 23.589], [9.536, 9.632, 20.177], [7.77, 5.102, 22.004], [6.136, 8.018, 18.272], [9.526, 8.944, 22.496], [0.78, 1.105, 23.6], [6.59, 1.892, 16.953], [4.192, 8.863, 18.447], [1.214, 8.283, 14.992], [7.782, 2.577, 22.206], [9.521, 7.506, 24.021], [0.42, 5.99, 14.538], [2.505, 3.874, 20.389], [2.523, 8.944, 22.497], [4.273, 7.827, 22.21], [8.509, 0.172, 14.959], [2.82, 6.302, 19.597], [2.524, 5.064, 23.97], [9.529, 2.256, 24.027], [5.466, 8.815, 16.296], [0.774, 6.358, 23.594], [1.149, 4.269, 18.153], [8.81, 5.392, 15.963], [9.632, 8.277, 17.883], [5.346, 5.08, 13.232], [4.268, 3.749, 18.4], [7.163, 8.898, 14.608], [3.228, 5.206, 13.868], [4.188, 1.164, 18.194], [1.273, 5.012, 12.519], [3.515, 0.406, 16.016], [1.222, 9.532, 18.168], [10.246, 4.093, 11.075], [9.35, 2.437, 15.962], [0.79, 7.929, 13.008], [9.537, 3.041, 18.051], [10.599, 1.488, 14.319], [5.374, 7.118, 14.398], [3.8, 6.692, 16.785], [2.161, 4.535, 15.766], [3.212, 8.541, 15.057]]}, "notes_on_the_results": {"known_limit": "Where our DFT code holds a lanthanide's 4f shell in the core, it uses pslibrary's PAW files with an added f projector. That projector was set by agreement with VASP, so a repeat in VASP isn't wholly independent. "}, "run_times": ["melt and quench of 2 cells with the learned potential PET-MAD, 64 runs (164 atoms): 2,869 to 5,592 s each on 4 vCPUs (AMD EPYC, Intel Xeon).", "r²SCAN relaxation in our DFT code, 127 runs (164 atoms): 146 to 1,504 s each on 16 vCPUs (AMD EPYC, Intel Xeon).", "HSE06 single point in our DFT code, 4 runs (164 atoms): 504 to 680 s each on 16 vCPUs (AMD EPYC, Intel Xeon)."]}